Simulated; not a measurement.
{"property": "formation energy and charge levels of a defect in a 2D semiconductor or insulator", "host": "monolayer MoTe₂ (2H)", "formula": "MoTe2", "defect": "Ge on a site of Mo", "symbol": "Ge_Mo", "series": ["Atoms on a site of Mo, in monolayer MoTe₂, with what is put in changing", "Monolayers with Ge on the site of a cation, with the host changing"], "method": "Plane-wave PAW DFT in our DFT code, on a free-standing monolayer that repeats only in its plane, with no symmetry and no vibrations. r²SCAN+rVV10 made 92 rough relaxations in a cell of 36 sites at one k-point, from different sites, remade bonds, random moves and net spins, and from the lowest neutral shapes among 120 relaxations in the learned potential PET-MAD and in another. r²SCAN+rVV10 relaxed the lowest few at each charge in the main cell of 108 sites at Γ, and HSE06, which has no dispersion here, relaxed the lowest few of those, and each charge's shape at the next. r²SCAN+rVV10 also tried HSE06's lowest. rev-vdW-DF2 relaxed only r²SCAN+rVV10's lowest, or failing that HSE06's. Each of these three functionals has its own lattice, which is held. Forces were brought under 0.025 eV/Å. The charges from −2 to +2 were tried. The screened hybrid is a single point on HSE06's structure. It is r²SCAN with a share of exact exchange that follows the sheet's calculated screening, from 5% at short range to 100% at long range. Spin–orbit coupling is only in the values that name it, which are single points with any moment along the normal. Each listed charge's lowest state in the main cell was tested by our DFT code's search for lower electronic states. A charged cell is corrected to a lone defect by our own form of the dielectric-slab correction (after Komsa and others, Phys. Rev. X 4, 031044), with r²SCAN+rVV10's static polarisabilities and the far atoms' potentials.", "lab_check_and_known_error": "This kind missed its lab check for levels, sites and ionisation energies, and passed it for the type of doping. The levels were measured by tunnelling in Mo and W dichalcogenides on substrates, while these sheets are free, and are themselves uncertain by 0.1 to 0.35 eV. With spin–orbit shifts added, HSE06's one-electron levels missed 21 measured depths by 0.30 eV on average (14% of the gap, against a mark of 10%), mostly by being shallower, and ordered 87% of clearly different pairs rightly. Its charge transition levels missed 12 by 0.29 eV (15%), the screened hybrid's by 0.27 (14%), and both ordered only 55% rightly. HSE06 had the measured type of doping in 24 of 26 cases, and the site, shape or spin in 10 of 14, some of them measured on thicker crystals, and two hosts' ionisation energies missed by 3% on average. Before doubtful measurements were set aside those were 25 of 29, 10 of 15 and, for three hosts, 6%. No formation energy was checked against a measurement. In r²SCAN+rVV10, and mostly in Mo and W dichalcogenides, a cell about twice as large moved formation energies and levels by 0.02 eV on average (under 1% of the mean energy or gap), though a shallow carrier's can move by 0.2. In that functional VASP repeated 49 formation energies to 0.02 eV on average (0.7% of their mean size), and 99 levels to under 0.01 eV (0.3% of the gap). In 59 cases from across this kind, a search with three times the starts found an HSE06 state that was over 0.1 eV lower (4% of a typical gap) at 10 of 195 charges, by up to 0.85 eV, though at none in a Mo or W dichalcogenide.", "definitions": "A defect counts as named while its guests stay near their sites and no other atom leaves its own by most of a bond. Other defects of the same atoms, such as swaps, weren't searched in full. Charge transition levels are thermodynamic, between the lowest shapes and spins found at each charge, and include the weakly screened energy of charging a sheet in vacuum. Of the band gaps, only the screened hybrid's and G₀W₀'s have that energy too, so a level just beyond another method's edge (a negative depth) can be inside a free sheet's gap. The screened hybrid's depths can be a few tenths of an eV too large, as its gap is mostly wider than G₀W₀'s and lacks spin–orbit coupling. A substrate or a dielectric would narrow the gap, and make donors and acceptors shallower. A carrier spreads over the cell if its mean weight on the outer half of the atoms is over 60% of that on all. A charge that is only such a carrier isn't counted, and a method that doesn't hold a charge has no value for its levels. A defect that is positive at mid-gap acts as a donor, and one that is negative as an acceptor, while a neutral one may still be a deep trap. There two charges are given where a level lies within 0.1 eV, and a neutral defect's spread carrier counts as given up. The screening length is 2π times the in-plane polarisability. One-electron levels are Kohn–Sham eigenvalues above that method's valence band, aligned by the far atoms with no charge correction. They're among the ten bands on either side of the last filled one, less those that spread over the cell. Without spin or spin–orbit coupling each holds two electrons. HSE06's solid reservoirs have r²SCAN+rVV10's cells, which are scaled to its own minimum unless they hold layers, chains or molecules. In a limit that is rich in one of the host's elements, the monolayer sets the other's, and no further compound is considered. A method in which the monolayer is unstable against its elements has no such limits. Heights count from the bent sheet, and nearest atoms are in Å from the defect's middle, with z along the normal. Moments are Hirshfeld's. A small v is a vacancy.", "notes": ["Ge_Mo(+1) has another spin within 0.05 eV in HSE06, so its spin is undecided.", "Ge_Mo(0) has another spin within 0.05 eV in HSE06, so its spin is undecided.", "Ge_Mo(-1) has opposed moments in HSE06, which favours them, so it may be a broken-symmetry stand-in for the true spin state. Its largest moment is 0.7 μB there, and 0.6 in r²SCAN+rVV10.", "Ge_Mo(-2) has opposed moments in HSE06, which favours them, so it may be a broken-symmetry stand-in for the true spin state. Its largest moment is 0.6 μB there, and 0.0 in r²SCAN+rVV10.", "In r²SCAN+rVV10 the level to the charge +2 lies well inside the valence band, and isn't listed.", "In the screened hybrid the charge -2 is stable over less than 0.15 eV, which is within the method's error."], "host_values": {"lattice_constants_Å": {"HSE06": [3.512], "r²SCAN+rVV10": [3.54], "rev-vdW-DF2": [3.538]}, "bonds_in_HSE06_Å": {"Mo–Te": [2.7]}, "band_gap_eV": {"HSE06": 1.57, "screened hybrid": 1.9, "r²SCAN+rVV10": 1.17, "rev-vdW-DF2": 1.11, "r²SCAN+rVV10 with spin–orbit coupling": 1.04, "G₀W₀ from r²SCAN, on HSE06's structure": 1.67}, "valence_band_from_the_vacuum_eV": {"HSE06": -5.22, "screened hybrid": -5.4, "r²SCAN+rVV10": -5.08, "rev-vdW-DF2": -5.08, "r²SCAN+rVV10 with spin–orbit coupling": -4.95}, "static_screening_length_in_r²SCAN+rVV10_Å": 67.6, "carriers_trapped_by_the_perfect_sheet": {"about": "In the same cells and methods, the sheet with no defect was searched for a pair of holes or of electrons that traps itself, from joined atoms and broken bonds, and in HSE06 for a single carrier, from a few distortions. A positive depth means that they are lower trapped than in the band, and a negative one that the state is metastable. No barrier to trapping was calculated, and none of this was checked against a measurement.", "states": [{"carriers": "an electron", "structure_in_HSE06": "No bond is made or broken. The largest moment is 0.78 μB, on Mo.", "transition": "(0/-1)", "below_the_conduction_band_eV": {"HSE06": -0.06, "screened hybrid": 0.02}}, {"carriers": "two electrons", "structure_in_HSE06": "No bond is made or broken. The largest moment is 0.80 μB, on Mo.", "transition": "(0/-2)", "below_the_conduction_band_eV": {"HSE06": -0.33, "screened hybrid": -0.24}}]}, "formation_energy_eV_per_formula_unit": {"HSE06": -1.0, "r²SCAN+rVV10": -0.66, "rev-vdW-DF2": -0.53}}, "formation_energy_when_neutral_eV": {"from diamond-structure Ge and bcc Mo": {"HSE06": 3.45, "r²SCAN+rVV10": 3.19, "rev-vdW-DF2": 3.05}, "on the two limits": "They are lower bounds, since a guest's own compounds with the host's elements may form first, which can raise them by several eV.", "Mo-rich, with Ge from diamond-structure Ge": {"HSE06": 3.45, "r²SCAN+rVV10": 3.19, "rev-vdW-DF2": 3.05}, "Te-rich, with Ge from diamond-structure Ge": {"HSE06": 2.45, "r²SCAN+rVV10": 2.53, "rev-vdW-DF2": 2.52}}, "charge_with_the_Fermi_level_at_mid_gap": {"HSE06": "0 or -1", "screened hybrid": "0 or -1", "r²SCAN+rVV10": "0", "rev-vdW-DF2": "0 or -1"}, "charges_stable_within_the_gap": {"HSE06": [1, 0, -1], "screened hybrid": [1, 0, -1, -2]}, "charge_transition_levels": [{"transition": "(+1/0)", "from_the_vacuum_eV": {"HSE06": -5.03, "screened hybrid": -5.05, "r²SCAN+rVV10": -5.09, "rev-vdW-DF2": -5.16, "r²SCAN+rVV10 with spin–orbit coupling": -5.06}, "above_the_valence_band_eV": {"HSE06": 0.19, "screened hybrid": 0.35, "r²SCAN+rVV10": -0.01, "rev-vdW-DF2": -0.08, "r²SCAN+rVV10 with spin–orbit coupling": -0.11}, "below_the_conduction_band_eV": {"HSE06": 1.38, "screened hybrid": 1.56, "r²SCAN+rVV10": 1.18, "rev-vdW-DF2": 1.19, "r²SCAN+rVV10 with spin–orbit coupling": 1.15}}, {"transition": "(0/-1)", "from_the_vacuum_eV": {"HSE06": -4.44, "screened hybrid": -4.35, "r²SCAN+rVV10": -4.39, "rev-vdW-DF2": -4.46, "r²SCAN+rVV10 with spin–orbit coupling": -4.36}, "above_the_valence_band_eV": {"HSE06": 0.78, "screened hybrid": 1.05, "r²SCAN+rVV10": 0.69, "rev-vdW-DF2": 0.62, "r²SCAN+rVV10 with spin–orbit coupling": 0.58}, "below_the_conduction_band_eV": {"HSE06": 0.79, "screened hybrid": 0.86, "r²SCAN+rVV10": 0.48, "rev-vdW-DF2": 0.49, "r²SCAN+rVV10 with spin–orbit coupling": 0.46}}, {"transition": "(-1/-2)", "from_the_vacuum_eV": {"HSE06": -3.64, "screened hybrid": -3.64, "r²SCAN+rVV10": -3.71, "rev-vdW-DF2": -3.81, "r²SCAN+rVV10 with spin–orbit coupling": -3.69}, "above_the_valence_band_eV": {"HSE06": 1.57, "screened hybrid": 1.76, "r²SCAN+rVV10": 1.37, "rev-vdW-DF2": 1.27, "r²SCAN+rVV10 with spin–orbit coupling": 1.25}, "below_the_conduction_band_eV": {"HSE06": 0.0, "screened hybrid": 0.14, "r²SCAN+rVV10": -0.19, "rev-vdW-DF2": -0.17, "r²SCAN+rVV10 with spin–orbit coupling": -0.22}, "notes_on_the_results": {"caution": ["In HSE06 and the screened hybrid the perfect sheet's own level for trapped electrons is deeper than this one or within 0.2 eV of it, so in this step the defect holds them little better, if at all."]}}], "agreement_of_the_methods": "HSE06, r²SCAN+rVV10 and rev-vdW-DF2 agree on the sign of the formation energy from the elements, and span 0.40 eV, or 12% of the largest. HSE06, screened hybrid, r²SCAN+rVV10 and rev-vdW-DF2 agree on its charge at mid-gap, though a level lies close to there. From the vacuum, the 4 functionals' (+1/0) levels span 0.13 eV, or 8% of HSE06's gap. From the vacuum, the 4 functionals' (0/-1) levels span 0.11 eV, or 7% of HSE06's gap. From the vacuum, the 4 functionals' (-1/-2) levels span 0.17 eV, or 11% of HSE06's gap.", "states": [{"charge": 1, "method": "HSE06", "net_spin_μB": 3, "structure": "One Ge lies 0.17 Å along the normal and 0.99 Å sideways from a site of Mo, with 4 Te at 2.67 Å and 2 Mo at 2.80 Å. From it, that site's other neighbours are 2 Te at 3.10 and 3.78 Å. Of the host's atoms, these have drawn together: Te–Te from 3.57 to 3.14 Å.", "largest_moments_μB": ["Mo 0.53", "Mo 0.53", "Te 0.52", "Mo 0.40", "Mo 0.40", "Mo 0.20", "Mo 0.20"], "Bader_charges_e": ["Ge +0.31"], "one_electron_levels_in_the_gap_eV": {"HSE06": ["1.08: up, empty, 72% on Mo, 27% on Te", "1.33: up, empty, 52% on Te, 38% on Mo, 10% on Ge", "1.46: up, empty, 59% on Mo, 39% on Te", "0.69: down, empty, 52% on Te, 41% on Mo, 7% on Ge", "0.90: down, empty, 70% on Mo, 29% on Te", "1.01: down, empty, 64% on Te, 35% on Mo", "1.57: down, empty, 50% on Mo, 45% on Te, 5% on Ge"], "r²SCAN+rVV10 with spin–orbit coupling": ["0.25: empty", "0.40: empty", "0.50: empty", "0.71: empty", "0.90: empty"]}, "charge_correction_eV": 0.65, "nearest_atoms": ["Ge 0.00 0.00 -0.19", "Te 2.50 -1.44 -1.31", "Te 0.93 1.79 -1.93", "Te -1.09 -1.70 -1.93", "Te 0.92 1.65 1.69", "Te -0.97 -1.62 1.69", "Mo -2.76 -0.46 -0.08", "Mo -0.98 2.63 -0.08", "Te 2.78 -1.60 1.81", "Te -2.70 1.56 -1.88", "Te -2.67 1.54 1.74", "Mo 2.69 2.73 -0.04", "Mo -1.02 -3.69 -0.04", "Mo 2.73 -3.70 0.09", "Mo 4.58 -0.52 0.09"], "next_states_found": [{"higher_by_eV": {"HSE06": 0.03}, "net_spin_μB": 1, "structure": "One Ge lies 0.16 Å along the normal and 0.97 Å sideways from a site of Mo, with 4 Te at 2.67 Å and 2 Mo at 2.82 Å. From it, that site's other neighbours are 2 Te at 3.11 and 3.75 Å. Of the host's atoms, these have drawn together: Te–Te from 3.57 to 3.15 Å. Its moments are opposed (a broken-symmetry state), so this isn't a true gap between multiplets."}, {"higher_by_eV": {"HSE06": 0.09}, "net_spin_μB": 3, "structure": "One Ge lies 0.39 Å along the normal and 0.35 Å sideways from a site of Mo, with 5 Te at 2.66 (×3) and 2.74 (×2) Å. From it, that site's other neighbours are 1 Te at 3.49 Å."}]}, {"charge": 0, "method": "HSE06", "net_spin_μB": 2, "structure": "One Ge lies 0.30 Å along the normal and 0.81 Å sideways from a site of Mo, with 5 Te at 2.67 (×2), 2.70 (×2) and 2.82 Å and 2 Mo at 2.92 Å. From it, that site's other neighbours are 1 Te at 3.80 Å. The sheet bends by 0.1 Å across the cell.", "largest_moments_μB": ["Mo 0.55", "Mo 0.55", "Mo 0.44", "Mo 0.44", "Te 0.21", "Mo 0.12", "Mo 0.12"], "Bader_charges_e": ["Ge +0.37"], "one_electron_levels_in_the_gap_eV": {"HSE06": ["0.04: up, filled, 61% on Mo, 36% on Te", "0.08: up, filled, 67% on Mo, 31% on Te", "1.12: up, empty, 73% on Mo, 26% on Te", "1.44: up, empty, 51% on Te, 43% on Mo, 6% on Ge", "0.22: down, filled, 63% on Te, 32% on Mo, 5% on Ge", "0.90: down, empty, 49% on Mo, 48% on Te", "1.01: down, empty, 71% on Mo, 28% on Te"], "r²SCAN+rVV10 with spin–orbit coupling": ["0.05 (×2): filled", "0.44: empty", "0.49: empty", "0.77: empty", "0.99: empty"]}, "nearest_atoms": ["Ge 0.00 0.00 -0.35", "Te 2.29 -1.32 -1.34", "Te 0.77 1.67 1.62", "Te -1.06 -1.51 1.62", "Te 0.77 1.92 -2.03", "Te -1.28 -1.63 -2.03", "Mo -1.11 2.69 -0.14", "Mo -2.89 -0.38 -0.14", "Te 2.61 -1.51 1.96", "Te -2.85 1.64 -1.93", "Mo 2.57 -3.54 0.14", "Mo 4.35 -0.45 0.14", "Mo 2.51 2.82 -0.06", "Mo -1.19 -3.58 -0.06", "Te -2.79 1.61 1.68"], "next_states_found": [{"higher_by_eV": {"HSE06": 0.03}, "net_spin_μB": 0, "structure": "One Ge lies 0.31 Å along the normal and 0.80 Å sideways from a site of Mo, with 5 Te at 2.66 (×2), 2.69 (×2) and 2.83 Å and 2 Mo at 2.93 Å. From it, that site's other neighbours are 1 Te at 3.83 Å. The sheet bends by 0.1 Å across the cell. Its moments are opposed (a broken-symmetry state), so this isn't a true gap between multiplets."}, {"higher_by_eV": {"HSE06": 0.15}, "net_spin_μB": 2, "structure": "One Ge lies on a site of Mo, with 6 Te at 2.79 Å."}]}, {"charge": -1, "method": "HSE06", "net_spin_μB": 1, "structure": "One Ge lies 0.27 Å along the normal and 0.83 Å sideways from a site of Mo, with 5 Te at 2.69 (×4) and 2.82 Å and 2 Mo at 2.92 Å. From it, that site's other neighbours are 1 Te at 3.75 Å.", "largest_moments_μB": ["Mo 0.72", "Mo 0.72", "Mo -0.54", "Mo -0.54", "Te 0.43", "Mo 0.18", "Mo 0.11"], "Bader_charges_e": ["Ge +0.37"], "one_electron_levels_in_the_gap_eV": {"HSE06": ["0.07: up, filled, 60% on Mo, 38% on Te", "0.27: up, filled, 64% on Mo, 34% on Te", "1.43: up, empty, 52% on Te, 41% on Mo, 7% on Ge", "0.17: down, filled, 70% on Mo, 30% on Te", "0.25: down, filled, 61% on Te, 34% on Mo, 5% on Ge", "1.00: down, empty, 61% on Te, 38% on Mo", "1.56: down, empty, 56% on Mo, 38% on Te, 6% on Ge"], "r²SCAN+rVV10 with spin–orbit coupling": ["0.06: filled", "0.13: filled", "0.20 (×2): filled", "0.62: empty", "0.87: empty"]}, "charge_correction_eV": 0.64, "nearest_atoms": ["Ge 0.00 0.00 -0.31", "Te 2.27 -1.31 -1.32", "Te -1.06 -1.53 1.64", "Te 0.80 1.68 1.64", "Te 0.79 1.91 -2.02", "Te -1.26 -1.64 -2.02", "Te 2.62 -1.51 1.92", "Mo -1.08 2.71 -0.13", "Mo -2.88 -0.42 -0.13", "Te -2.81 1.62 -1.90", "Mo 2.59 -3.55 0.14", "Mo 4.37 -0.47 0.14", "Mo -1.19 -3.61 -0.07", "Mo 2.53 2.83 -0.07", "Te -2.77 1.60 1.68"], "next_states_found": [{"higher_by_eV": {"HSE06": 0.08}, "net_spin_μB": 1, "structure": "One Ge lies on a site of Mo, with 6 Te at 2.76 (×2) and 2.79 (×4) Å. Its moments are opposed (a broken-symmetry state), so this isn't a true gap between multiplets."}, {"higher_by_eV": {"HSE06": 0.19}, "net_spin_μB": 3, "structure": "One Ge lies 0.30 Å along the normal and 0.77 Å sideways from a site of Mo, with 5 Te at 2.67 (×3), 2.69 and 2.81 Å and 2 Mo at 2.96 Å. From it, that site's other neighbours are 1 Te at 3.80 Å. The sheet bends by 0.2 Å across the cell."}]}, {"charge": -2, "method": "HSE06", "net_spin_μB": 0, "structure": "One Ge lies 0.24 Å along the normal and 0.80 Å sideways from a site of Mo, with 5 Te at 2.67 (×2), 2.69 (×2) and 2.78 Å and 2 Mo at 2.94 Å. From it, that site's other neighbours are 1 Te at 3.82 Å.", "largest_moments_μB": ["Mo -0.61", "Mo -0.61", "Mo 0.60", "Mo 0.60", "Mo 0.16", "Mo 0.14", "Mo 0.14"], "Bader_charges_e": ["Ge +0.39"], "one_electron_levels_in_the_gap_eV": {"HSE06": ["0.09: up, filled, 59% on Mo, 35% on Te, 6% on Ge", "0.15: up, filled, 66% on Mo, 32% on Te", "0.39 (×2): up, filled, 54% on Te, 44% on Mo", "1.54: up, empty, 49% on Te, 45% on Mo, 6% on Ge", "0.24 (×2): down, filled, 50% on Mo, 48% on Te", "0.58: down, filled, 54% on Te, 44% on Mo"], "r²SCAN+rVV10 with spin–orbit coupling": ["0.13 (×2): filled", "0.33 (×2): filled", "0.38 (×2): filled"]}, "charge_correction_eV": 2.61, "nearest_atoms": ["Ge 0.00 0.00 -0.27", "Te 2.24 -1.30 -1.28", "Te -1.07 -1.53 1.64", "Te 0.79 1.70 1.64", "Te 0.78 1.92 -2.00", "Te -1.27 -1.63 -2.00", "Mo -2.91 -0.42 -0.12", "Mo -1.09 2.73 -0.12", "Te 2.65 -1.53 2.03", "Te -2.82 1.63 -1.89", "Mo 2.57 -3.54 0.13", "Mo 4.35 -0.46 0.13", "Mo -1.22 -3.59 -0.06", "Mo 2.50 2.85 -0.06", "Te -2.78 1.60 1.68"], "next_states_found": [{"higher_by_eV": {"HSE06": 0.05}, "net_spin_μB": 0, "structure": "One Ge lies on a site of Mo, with 6 Te at 2.76 (×4) and 2.78 (×2) Å. Its moments are opposed (a broken-symmetry state), so this isn't a true gap between multiplets."}]}], "lowest_neutral_shapes_of_the_search": [{"method": "r²SCAN+rVV10, roughly, in the small cell", "above_the_lowest_eV": 0.0, "net_spin_μB": 2, "structure": "One Ge lies 0.19 Å along the normal and 0.93 Å sideways from a site of Mo, with 5 Te at 2.69 (×2), 2.71 (×2) and 2.99 Å and 2 Mo at 2.83 Å. From it, that site's other neighbours are 1 Te at 3.77 Å."}, {"method": "r²SCAN+rVV10, roughly, in the small cell", "above_the_lowest_eV": 0.14, "net_spin_μB": 2, "structure": "One Ge lies on a site of Mo, with 6 Te at 2.76 (×2), 2.78, 2.80 and 2.83 (×2) Å."}, {"method": "r²SCAN+rVV10, roughly, in the small cell", "above_the_lowest_eV": 0.95, "net_spin_μB": 0, "structure": "One Mo lies in the sheet's middle plane, in a hollow, with 1 Ge at 2.54 Å, 6 Te at 2.67 (×2), 2.76 (×2) and 2.83 (×2) Å and 1 Mo at 2.69 Å. One Ge lies 0.88 Å sideways from a site of Mo, with 3 Mo at 2.54, 2.77 and 2.86 Å and 4 Te at 2.64 (×2) and 2.82 (×2) Å. From it, that site's other neighbours are 2 Te at 3.81 Å. A site of Mo is empty, and around it Te–Te is 2.97 (×2), 3.44, 3.48 (×3), 3.54 and 3.79 (×2) Å, against 3.54 and 3.59 Å in the perfect sheet. Those two sites are 3.53 Å apart, in one plane of atoms. Of the host's atoms, these have drawn together: Te–Te from 3.54 to 2.97 Å (×2)."}], "run_times": ["r²SCAN+rVV10 single point in our DFT code (36 atoms): 14 s on 4 vCPUs (AMD EPYC).", "r²SCAN+rVV10 rough relaxations of the search, up to eight in turn, in our DFT code, 22 runs (36 atoms): 70 to 1,433 s each on 4 vCPUs (AMD EPYC, Intel Xeon).", "relaxations with a learned potential, and not DFT (36 atoms): 5 s on one shared H100.", "relaxations with the learned potential PET-MAD, and not DFT (36 atoms): 55 s on 16 vCPUs (Intel Xeon).", "r²SCAN+rVV10 single point in our DFT code, 6 runs (108 atoms): 43 to 332 s each on 16 vCPUs (AMD EPYC, Intel Xeon).", "r²SCAN+rVV10 relaxation in our DFT code, 16 runs (108 atoms): 63 to 763 s each on 16 vCPUs (AMD EPYC, AMD EPYC 9755, Intel Xeon).", "HSE06 single point in our DFT code (108 atoms): 14 s on one H100.", "HSE06 relaxation in our DFT code, 17 runs (108 atoms): 14 to 33 s each on one H100.", "HSE06 search for a lower electronic state in our DFT code, 7 runs (108 atoms): 50 to 205 s each on one H100.", "r²SCAN+rVV10 search for a lower electronic state in our DFT code, 7 runs (108 atoms): 332 to 4,100 s each on 16 vCPUs (AMD EPYC, Intel Xeon).", "screened hybrid single point in our DFT code (108 atoms): 31 s on one H200.", "screened hybrid single point with a search for a lower electronic state in our DFT code, 4 runs (108 atoms): 132 to 173 s each on one H100.", "rev-vdW-DF2 single point in our DFT code (108 atoms): 26 s on 16 vCPUs (AMD EPYC).", "rev-vdW-DF2 relaxation with a search for a lower electronic state in our DFT code, 4 runs (108 atoms): 76 to 603 s each on 16 vCPUs (AMD EPYC, Intel Xeon).", "r²SCAN+rVV10 spin–orbit single point in our DFT code (108 atoms): 15 s on one H200.", "r²SCAN+rVV10 spin–orbit single point with a search for a lower electronic state in our DFT code, 4 runs (108 atoms): 22 to 125 s each on one H100."]}